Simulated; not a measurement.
{"formula": "C14H8Mn2MoN12", "space_group": "P-1", "property": "magnetocrystalline anisotropy and orbital moments", "method": {"name": "r²SCAN with spin–orbit coupling, in the projected form, by second variation, without the spins' canting", "program": "dft", "known_error": "On insulators with first-row d³ or high-spin d⁵ ions in our tests, it missed the measured anisotropy by up to 0.35 meV per magnetic atom. On eight of those in the DFT code, second variation missed by up to 0.13 meV, which was half of that crystal's measured value, and gave the wrong sign for one with a tiny anisotropy. r²SCAN has no unique form for spins that can tilt. On 60 random magnets with small cells, in the DFT code but with older PAW data and coarser k-meshes, the spin–orbit part in its multicollinear form, which we trust less, differed from the projected form's by a median of 21%, and had the other sign for 6."}, "notes": ["These values belong to the calculated collinear order, which may well not be the real one, and another order would have others.", "The anisotropy is for 0 K, and includes the dipolar energy.", "The remaining notes are on the crystal's structure and ground state.", "Without a U, the gap in r²SCAN+rVV10 of a compound with moments on an open d shell can be several times too narrow.", "r²SCAN+rVV10 can choose the wrong magnetic order, or give one to a crystal that really has none."], "caution": "The crystal's structure or ground state is in some doubt; see the notes after the results.", "structure": {"cell": {"a": 9.714, "b": 9.786, "c": 10.755, "alpha": 95.07, "beta": 104.51, "gamma": 102.31}, "sites": [["Mn", "2i", 0.1151, 0.2334, 0.4726], ["Mn", "2i", 0.3467, 0.7161, 0.1972], ["Mo", "2i", 0.426, 0.7348, 0.7127], ["C", "2i", 0.0124, 0.6205, 0.1955], ["C", "2i", 0.0314, 0.6821, 0.0109], ["C", "2i", 0.0591, 0.97, 0.2492], ["C", "2i", 0.0707, 0.9338, 0.3707], ["C", "2i", 0.127, 0.3986, 0.8819], ["C", "2i", 0.1604, 0.1203, 0.7321], ["C", "2i", 0.2095, 0.772, 0.6761], ["C", "2i", 0.2742, 0.5368, 0.633], ["C", "2i", 0.3569, 0.7321, 0.5064], ["C", "2i", 0.3766, 0.1667, 0.137], ["C", "2i", 0.3995, 0.2502, 0.3738], ["C", "2i", 0.3728, 0.7272, 0.8951], ["C", "2i", 0.4691, 0.9608, 0.7235], ["C", "2i", 0.4789, 0.4373, 0.2321], ["N", "2i", 0.068, 0.1228, 0.6188], ["N", "2i", 0.0873, 0.0645, 0.8131], ["N", "2i", 0.1123, 0.3591, 0.9979], ["N", "2i", 0.0886, 0.7808, 0.6478], ["N", "2i", 0.1107, 0.6707, 0.1275], ["N", "2i", 0.1877, 0.4324, 0.5824], ["N", "2i", 0.2663, 0.1096, 0.0619], ["N", "2i", 0.298, 0.2389, 0.4144], ["N", "2i", 0.3228, 0.7247, 0.394], ["N", "2i", 0.3531, 0.7264, -0.0027], ["N", "2i", 0.4258, 0.5308, 0.2061], ["N", "2i", 0.4964, 0.9162, 0.2616], ["H", "2i", 0.0486, 0.6027, 0.2946], ["H", "2i", 0.0743, 0.7174, 0.9329], ["H", "2i", 0.1406, 0.0146, 0.2026], ["H", "2i", 0.1383, 0.0601, 0.9086], ["H", "2i", 0.1679, 0.939, 0.4478], ["H", "2i", 0.196, 0.3595, 0.0758], ["H", "2i", 0.2326, 0.4368, 0.8661], ["H", "2i", 0.2783, 0.1551, 0.7569]], "relaxed_in": "r²SCAN+rVV10", "starting_structure": "a measured one from the Crystallography Open Database"}, "values": {"anisotropy_constant_MJ_per_m3": 0.03, "anisotropy_energy_meV_per_magnetic_atom": 0.044, "easy_axis": "[−0.06 0.30 1]", "hard_axis": "[1 −0.28 0.38]", "direction_is_clear_of_the_known_error": false}, "ground_state": {"method": "r²SCAN+rVV10", "program": "dft", "energy_above_hull_meV_per_atom": 297, "magnetic_order": "antiferromagnetic"}, "notes_on_the_results": {"notes": ["In the calculated order, spins are opposed in all of the Mn1–Mn1 pairs at 4.79 Å and in all of the Mn1–Mn2 pairs at 5.43 Å. An element's sites are numbered as they come in the structure. The real crystal's pattern can be another.", "Spin–orbit coupling is added to the collinear state by second variation. In r²SCAN the spin moments within atomic spheres are Mn1 ±3.93, Mn2 ±4.09 μB. Without spin–orbit coupling, and on a rough k-mesh, the gap is about 2.1 eV.", "The easiest direction comes out as [−0.06 0.30 1]. Spins along [0.56 1 0.01] cost 0.044 meV per magnetic atom more, and along [1 −0.28 0.38], the hardest, 0.089. The barrier between the first two is K = 0.0297 MJ/m³. K is less than semilocal functionals usually miss by in an insulator, so which direction is easier isn't settled.", "In meV per magnetic atom, the energy along [0.56 1 0.01] less that along [−0.06 0.30 1] is made of +0.044 from spin–orbit coupling in second variation and +0.000 from the dipolar fields between the atoms (without a sample's shape). Half the change in each element's spin–orbit energy is Mn +0.043, Mo +0.001, C +0.000, N +0.000, H +0.000. That splits what two elements cause together equally between them, and would add up to the first part if second order were exact.", "Orbital moments projected on orthogonalised (Löwdin) atomic orbitals are all under 0.002 μB.", "The dipolar part is summed over the spin density of the run without spin–orbit coupling. It leaves out each atom's field on itself, taking an atom to be all the points that lie nearest to it. With touching spheres as the atoms, it would be −0.002 meV per magnetic atom, in place of +0.000.", "In its projected form, r²SCAN sees the spin density only along the direction that is being tested, so a tilt of the spins away from that direction has no exchange field. Symmetry lets the spins cant when they lie along some of these directions. The projected form leaves out the energy of that canting, which can exceed the whole anisotropy, and reverse its sign. Second variation in the multicollinear form, which includes canting but can also give an ion a false anisotropy, above all one of spin ½, would make the whole energy along [0.56 1 0.01] less that along [−0.06 0.30 1] +0.070 meV per magnetic atom, in place of +0.044.", "The finest k-mesh has 96 points, with a smearing of 0.05 eV. The directions are compared by their free energies at that smearing. The PAW data and the cutoff, of 561 eV, are the defaults of the DFT code.", "The remaining notes are on the crystal's structure and ground state.", "The crystal's relaxation moved far from the starting structure."]}, "run_times": {"this_property": ["r²SCAN single point (74 atoms, 12 k-points, spin-polarised): 81 s on 16 vCPUs (Intel Xeon).", "NumPy and SciPy, dipolar sum over the spin density: 84 s on 16 vCPUs (Intel Xeon).", "r²SCAN single point with force-theorem magnetic anisotropy, continued from the converged state, 3 runs (74 atoms, 12 k-points, spin-polarised): from 2.8 min to 13 min (96-point k-mesh for the non-self-consistent bands) on 16 vCPUs (Intel Xeon), summing to 28 min.", "Together these used 8.1 vCPU-hours."]}}